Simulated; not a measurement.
{"formula": "TiPtGa", "space_group": "P6_3/mmc", "property": "magnetic ordering temperature, exchange couplings and magnons", "method": {"name": "r²SCAN linear response, with a classical Monte Carlo", "program": "The DFT code and UppASD 6.0.2"}, "notes": ["The spins are turned slightly, with all the electrons free to relax, and the energy is mapped on E = −Σ J e·e over pairs of unit vectors, so a positive J favours parallel spins.", "The model leaves out anisotropy, which can hold a collinear order against a small gain.", "The Curie–Weiss temperature is much rougher than an ordering temperature, and can have the wrong sign where couplings compete.", "A coupling's neighbours are the number of such pairs that an atom of its first site has, on average.", "The values leave out spin–orbit coupling.", "The remaining notes are on the crystal's structure and ground state.", "A real form can lie above another if it is made at high pressure or temperature. DFT can also misrank two forms, as r²SCAN puts rutile above anatase, and hcp Co above bcc."], "caution": "Some of these results are doubtful; see the notes after them.", "structure": {"cell": {"a": 4.367, "c": 5.549}, "sites": [["Ti", "2a", 0, 0, 0], ["Pt", "2c", "1/3", "2/3", 0.25], ["Ga", "2d", "1/3", "2/3", 0.75]], "relaxed_in": "r²SCAN", "starting_structure": "a calculated one from the Materials Project"}, "values": {"neel_temperature_K": null, "mean_field_temperature_K": null, "curie_weiss_temperature_K": -6.5, "model_keeps_the_order": false, "magnon_bandwidth_meV": null, "mean_spins_with_what_they_induce_μB": {"Ti": 0.55}, "chief_couplings": [{"pair": "Ti–Ti", "distance_Å": 2.77, "neighbours": 1, "spins": "opposed", "J_meV": 12.2}, {"pair": "Ti–Ti", "distance_Å": 2.77, "neighbours": 1, "spins": "parallel", "J_meV": 6.7}, {"pair": "Ti–Ti", "distance_Å": 4.37, "neighbours": 6, "spins": "parallel", "J_meV": 0.23}, {"pair": "Ti–Ti", "distance_Å": 5.17, "neighbours": 6, "spins": "parallel", "J_meV": -0.26}, {"pair": "Ti–Ti", "distance_Å": 5.17, "neighbours": 6, "spins": "opposed", "J_meV": 0.09}, {"pair": "Ti–Ti", "distance_Å": 5.55, "neighbours": 2, "spins": "opposed", "J_meV": -13.2}, {"pair": "Ti–Ti", "distance_Å": 8.32, "neighbours": 1, "spins": "opposed", "J_meV": 2.4}, {"pair": "Ti–Ti", "distance_Å": 8.32, "neighbours": 1, "spins": "parallel", "J_meV": -1.7}, {"pair": "Ti–Ti", "distance_Å": 9.4, "neighbours": 12, "spins": "half opposed", "J_meV": -0.21}, {"pair": "Ti–Ti", "distance_Å": 13.87, "neighbours": 1, "spins": "parallel", "J_meV": 4.2}, {"pair": "Ti–Ti", "distance_Å": 13.87, "neighbours": 1, "spins": "opposed", "J_meV": -1.4}]}, "ground_state": {"method": "r²SCAN", "program": "dft", "energy_above_hull_meV_per_atom": 17, "magnetic_order": "antiferromagnetic"}, "notes_on_the_results": {"notes": ["In this calculation it is a metal.", "All of one atom's couplings add up to: Ti +19.9 meV. In such a sum each counts as positive where it favours this order. The model fades them out between 12 and 24 Å, and each sum is of the faded ones, though the chief couplings are given whole. Pairs that the crystal's symmetry relates have different couplings in this order, which no Heisenberg model on a rigid lattice would give. One cause may be that the order strains the cell, so that the pairs' lengths differ from those listed by up to 0.04 Å. The couplings are therefore averaged, and then add up to: Ti +19.4 meV. In the model, parallel spins lie 11 meV per spin above this order, with the structure held.", "Cooled in UppASD, the model ends in a spiral or canted state, 9.2 meV per spin below this order. That gain is 48.6% of the cooled state's energy. In that state the Ti–Ti pairs at 2.77 Å that are opposed in this order have a mean cosine of +0.38, and the Ti–Ti pairs at 5.55 Å that are opposed in this order have a mean cosine of −0.71. That is for the averaged couplings. With those that were calculated, a small turn lowers this order's energy markedly, so a canted state or another order may lie lower.", "In a classical Monte Carlo (UppASD) the cooled state orders at 88 K, against 137 K in mean field. Since that state isn't the collinear order that was calculated, neither of its temperatures is given as a value. Couplings from small turns may not hold so far from the calculated order, so they suggest only that turning some spins would lower it. Moments this small change their size as they turn, which the model leaves out, so the temperatures may be wrong by a factor of two or more.", "The response is on a k-mesh of 605 points, with a smearing of 0.1 eV.", "A metal's distant couplings converge slowly. In our test on 142 metals of up to 16 atoms, by the force theorem, a k-mesh 1.5 times as fine, with the couplings faded out by 36 Å, changed the mean-field temperature by a median 1%. It changed those stiffnesses and magnon speeds that we would give as values by a median 3%, and one in ten by over 14%, and it reversed the order's stability against small turns in 9 of the metals.", "The remaining notes are on the crystal's structure and ground state.", "The crystal lies 17 meV per atom above another structure of this formula, one built by analogy with a form of HfPtGa, in space group P-62c.", "DFT often gives a metal weak moments that the real one lacks, so this one's may not be real.", "In its magnetic order, a distortion shifts atoms by up to 0.02 Å, which is averaged out in the structure that is given."]}, "run_times": {"this_property": ["r²SCAN single point (12 atoms, 108 k-points, spin-polarised, light settings): 26 s on 4 vCPUs (AMD EPYC).", "r²SCAN single point with exchange couplings (12 atoms, 605 k-points, spin-polarised): 37 min on 16 vCPUs (Intel Xeon).", "UppASD, classical Heisenberg Monte Carlo temperature scan with the model's ground state (4 spins and 2,528 couplings per cell, supercells of some thousands of spins): 4.4 min on 4 vCPUs (AMD EPYC).", "Together these used 10 vCPU-hours."]}}